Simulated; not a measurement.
{"formula": "Mg6Rh5Cu", "space_group": "Immm", "property": "electric field gradients and quadrupole couplings", "method": {"name": "r²SCAN", "program": "dft", "known_error": "In our tests on 74 crystals, 83 quadrupole couplings of various elements lay typically 10% from the measured ones, and within 25% four times in five, though small ones can be far off."}, "notes": ["The gradients are for atoms at rest. Vzz is the tensor's principal value of largest size. A coupling is the size of eQVzz/h, for the isotope's tabulated quadrupole moment Q (Stone, IAEA, INDC(NDS)-0833, 2021). A site's number counts its element's sites in the structure's order."], "caution": "Some of these results are doubtful; see the notes after them.", "values": {"sites": {"Mg1": {"Vzz_1e21_V_per_m2": 0.58, "asymmetry": 0.34, "isotope": "25Mg", "quadrupole_coupling_size_MHz": 2.78, "highest_NQR_line_MHz": 0.816}, "Mg2": {"Vzz_1e21_V_per_m2": 0.43, "asymmetry": 0.08, "isotope": "25Mg", "quadrupole_coupling_size_MHz": 2.09, "highest_NQR_line_MHz": 0.627}, "Rh1": {"Vzz_1e21_V_per_m2": 3.52, "asymmetry": 0.26}, "Rh2": {"Vzz_1e21_V_per_m2": 0.69, "asymmetry": 0.38}, "Rh3": {"Vzz_1e21_V_per_m2": -1.95, "asymmetry": 0.32}, "Cu": {"Vzz_1e21_V_per_m2": -0.78, "asymmetry": 0.36, "Vzz_axis": "along a", "isotope": "63Cu", "quadrupole_coupling_size_MHz": 4.14, "highest_NQR_line_MHz": 2.11}}}, "structure": {"cell": {"a": 4.346, "b": 6.244, "c": 13.05}, "sites": [["Mg", "4g", 0, 0.2423, 0], ["Mg", "8l", 0, 0.2538, 0.331], ["Rh", "2b", 0, 0.5, 0.5], ["Rh", "4i", 0, 0, 0.1669], ["Rh", "4j", 0.5, 0, 0.3397], ["Cu", "2c", 0.5, 0.5, 0]], "relaxed_in": "r²SCAN", "starting_structure": "a calculated one from the Alexandria database"}, "ground_state": {"method": "r²SCAN", "program": "dft", "energy_above_hull_meV_per_atom": 0, "magnetic_order": "none"}, "notes_on_the_results": {"notes": ["At Cu, a coarser mesh of k-points changes the gradient by 7%.", "By Löwdin's projections, Cu's d orbitals hold 9.84 electrons, and dxy + dx²−y² − (dxz + dyz)/2 − dz² is +0.01, with z along the axis of Vzz. These counts move charge from anions to cations, so they compare only between sites with like neighbours, and to about 0.03 electron. A positive imbalance makes Vzz more positive, but uneven p orbitals, which aren't counted, often outweigh it.", "At Mg1, Mg2, Rh1, Rh2 and Rh3, a coarser mesh of k-points may change the gradient by up to a quarter, or by 0.04 × 10²¹ V/m² where it is small."]}, "run_times": {"this_property": ["r²SCAN single point with electric field gradients (12 atoms, 1,080 k-points): 17 s on 16 vCPUs (AMD EPYC).", "r²SCAN single point with electric field gradients (12 atoms, 480 k-points): 29 s on 4 vCPUs (AMD EPYC).", "r²SCAN single point (12 atoms, 480 k-points): 55 s on 4 vCPUs (AMD EPYC).", "Together these used 10 vCPU-minutes."]}}